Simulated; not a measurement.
{"formula": "Y4Ta2Ga3C3", "space_group": "C2/c", "property": "plasma frequency and Fermi velocity", "method": {"name": "r²SCAN", "program": "The DFT code and BoltzTraP2 26.3.1", "known_error": "In our tests on 28 metals, its plasma frequencies missed the measured ones by 13% in the median and were mostly too high, most of all in the magnets Fe and FeSn, at 1.7 and 2.6 times the measured."}, "notes": ["BoltzTraP2 interpolated the bands from 345 irreducible k-points. The sums over the Fermi surface are at 300 K, without spin–orbit coupling. The plasma frequency is Drude's, unscreened. All electrons are taken to have one mean free path λ, which isn't calculated. Correlations that make electrons heavier are left out."], "structure": {"cell": {"a": 10.355, "b": 6, "c": 14.399, "beta": 104.64}, "sites": [["Y", "8f", 0.1198, 0.0748, 0.1053], ["Y", "8f", 0.2086, 0.0898, 0.3948], ["Ta", "8f", 0.0635, 0.4111, 0.926], ["Ga", "4e", 0, 0.8312, 0.25], ["Ga", "8f", 0.1234, 0.4611, 0.2477], ["C", "4c", 0.25, 0.25, 0], ["C", "8f", 0.0736, 0.279, 0.4999]], "relaxed_in": "r²SCAN", "starting_structure": "a calculated one from the Open Quantum Materials Database"}, "values": {"plasma_frequency_eV": 2.39, "rms_fermi_velocity_1e5_m_per_s": 3.91, "resistivity_times_mean_free_path_1e-16_ohm_m2": 34.3, "lowest_plasma_frequency_eV": 1.46, "highest_plasma_frequency_eV": 2.81, "resistivity_times_mean_free_path_along_best_axis_1e-16_ohm_m2": 25.0, "resistivity_times_mean_free_path_along_worst_axis_1e-16_ohm_m2": 88.1}, "ground_state": {"method": "r²SCAN", "program": "dft", "energy_above_hull_meV_per_atom": 46, "magnetic_order": "none"}, "notes_on_the_results": {"notes": ["The plasma frequency is 2.81 eV at 4° from a, 2.67 along b and 1.46 at 4° from the normal to the ab plane, with a root mean square of 2.39. On their own k-mesh, these sums have 0.26 states per eV and atom at the Fermi level.", "The resistivity times λ is 25.0 × 10⁻¹⁶ Ω m² at 4° from a, 27.6 along b and 88.1 at 4° from the normal to the ab plane, with a harmonic mean of 34.3."]}, "run_times": {"this_property": ["r²SCAN single point with band energies, 5 runs (24 atoms, 120 k-points): from 41 s (bands at 138 k-points) to 2.9 min (bands at 320 k-points) on 16 vCPUs (Intel Xeon), summing to 9.1 min.", "BoltzTraP2, band interpolation and Boltzmann transport, 3 runs (24 atoms, 8 bands): from 3 s (57 irreducible k-points) to 4 s (345 irreducible k-points) on 4 vCPUs (AMD EPYC), summing to 10 s.", "Together these used 2.4 vCPU-hours."]}}